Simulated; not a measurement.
{"material": "amorphous Sb₁₉Se₄₀.₅Te₄₀.₅", "family": "chalcogenide glasses", "design": {"Ge": 0, "As": 0, "Sb": 19, "Si": 0, "Ga": 0, "chalcogens": {"Te": 50, "Se": 50}}, "nominal_atomic_percent": {"Sb": 19, "Se": 40.5, "Te": 40.5}, "method": "One small cell of this glass, which a learned potential quenched from the melt. r²SCAN-D3 in the DFT code relaxed the atoms without spin, in a cell whose volume the potential had set, and HSE06 was run on the result. A gap lies between a cell's highest filled and lowest empty levels at Γ. The gap without tail states leaves about four orbitals per hundred atoms out of each band. The formation energy is from the elements' crystals, with no correction. The quench is many orders of magnitude faster than any real melt's, and the glass has no hydrogen or pores, so a deposited film may be denser or lighter. This composition may crystallise or unmix when it is really melted. In tests r²SCAN-D3 lowered the potential's resting cells by 20 to 75 meV/atom, so the potential's structures are approximate. No glass with Sb and without Ge was compared with measurements. In such selenides this potential has given Sb four Se at 2.72 Å, where measured Ge–Ga–Sb–Se glasses have three at 2.58 Å, so this network may be its artefact.", "check_against_measurements": "None of these values has been checked against measurements.", "atoms_in_the_cell": {"Sb": 16, "Se": 33, "Te": 33}, "shows_crystalline_order": false, "formation_energy_ev_per_atom": -0.02, "r2scan_gap_ev": 0.311, "r2scan_gap_without_tail_states_ev": 1.037, "hse06_gap_ev": 0.443, "hse06_gap_without_tail_states_ev": 1.359, "relaxation": {"converged": true, "steps": 14, "energy_change_ev": -3.411, "largest_force_left_ev_per_angstrom": 0.04}, "structure_from_the_learned_potential": {"cubic_cell_side_angstrom": 13.901, "positions_angstrom": {"Sb": [[3.85, 8.876, 3.026], [6.55, 2.409, 13.722], [4.83, 1.967, 4.049], [3.4, 8.482, 6.867], [9.682, 13.155, 2.503], [1.2, 3.371, 4.295], [5.788, 5.813, 2.267], [4.605, 6.915, 10.298], [8.255, 13.097, 12.295], [10.101, 2.566, 12.591], [11.005, 10.467, 5.334], [2.182, 13.048, 3.957], [12.573, 0.751, 4.767], [11.389, 6.293, 12.186], [0.281, 6.385, 6.789], [3.233, 11.791, 0.366]], "Se": [[0.234, 5.482, 2.922], [0.356, 13.318, 13.353], [9.127, 9.289, 3.291], [1.524, 11.007, 2.166], [10.547, 0.061, 13.213], [12.984, 3.094, 5.917], [8.977, 3.188, 0.92], [0.249, 1.194, 2.71], [11.867, 11.915, 3.321], [13.551, 10.448, 6.179], [3.949, 2.131, 12.616], [5.552, 8.237, 8.28], [4.044, 0.075, 2.412], [8.142, 10.523, 9.199], [10.091, 8.249, 10.828], [4.132, 11.579, 5.159], [12.701, 4.06, 13.678], [9.652, 4.414, 9.067], [3.09, 11.09, 7.227], [5.65, 7.395, 4.315], [3.496, 3.666, 2.686], [2.401, 5.367, 5.71], [8.966, 4.843, 4.089], [1.578, 7.797, 8.579], [7.721, 2.066, 11.402], [10.392, 1.494, 3.587], [6.722, 11.766, 7.758], [11.061, 10.483, 0.081], [6.743, 13.765, 0.426], [7.754, 12.876, 4.3], [6.512, 7.945, 11.765], [5.957, 4.692, 9.923], [3.838, 7.092, 1.116]], "Te": [[10.273, 11.974, 9.463], [2.297, 2.939, 9.072], [9.52, 7.78, 7.026], [7.405, 10.388, 4.757], [10.318, 12.878, 6.858], [4.456, 4.297, 7.852], [12.072, 4.733, 9.818], [2.894, 1.321, 6.018], [2.912, 9.636, 12.298], [11.572, 8.204, 1.254], [0.923, 1.307, 11.664], [8.09, 7.249, 1.18], [11.888, 4.639, 2.092], [12.68, 1.123, 9.86], [3.214, 4.513, 13.095], [11.619, 8.285, 8.794], [4.294, 13.286, 10.894], [9.927, 2.081, 7.946], [6.121, 0.083, 8.896], [5.254, 10.682, 11.235], [13.269, 11.457, 11.892], [0.049, 13.324, 8.079], [5.525, 10.527, 1.511], [10.851, 6.143, 5.25], [1.2, 11.45, 9.783], [13.849, 7.734, 11.8], [8.583, 10.38, 13.412], [7.097, 4.725, 5.885], [0.4, 8.066, 0.589], [7.542, 2.061, 6.537], [0.249, 8.432, 4.732], [7.563, 5.802, 12.731], [1.458, 4.866, 10.946]]}}, "structure_relaxed_by_dft": {"cubic_cell_side_angstrom": 13.901, "positions_angstrom": {"Sb": [[3.826, 8.773, 2.667], [6.198, 2.663, 13.436], [5.005, 1.74, 3.692], [3.259, 8.508, 6.638], [9.654, 13.173, 2.58], [1.275, 3.207, 4.276], [5.957, 5.762, 2.215], [4.77, 7.024, 10.327], [8.19, 13.61, 12.457], [10.451, 2.854, 12.626], [10.902, 10.724, 5.519], [2.004, 12.897, 3.909], [12.38, 0.795, 4.874], [11.718, 6.174, 12.128], [0.323, 6.223, 6.815], [3.277, 11.9, 0.364]], "Se": [[0.386, 5.337, 2.665], [0.169, 13.027, 13.298], [9.42, 9.377, 3.438], [1.369, 11.169, 1.944], [10.53, 0.372, 13.365], [13.129, 3.192, 5.881], [9.047, 3.944, 0.634], [0.092, 1.053, 2.893], [11.886, 12.071, 3.482], [13.4, 10.146, 6.189], [3.818, 1.794, 12.732], [5.437, 7.944, 7.957], [3.356, 0.366, 2.142], [7.988, 10.687, 9.379], [10.73, 8.341, 10.998], [4.186, 11.315, 4.719], [12.722, 3.371, 0.033], [9.777, 4.713, 9.347], [3.167, 11.13, 6.904], [5.552, 7.455, 4.171], [3.969, 3.865, 2.629], [2.485, 5.34, 5.692], [8.645, 5.197, 4.296], [1.522, 7.869, 8.47], [7.628, 2.107, 11.329], [10.169, 1.581, 3.691], [6.55, 11.712, 7.828], [11.134, 10.789, 0.184], [6.693, 0.318, 0.627], [8.018, 12.74, 4.607], [6.877, 8.085, 11.367], [5.823, 4.669, 10.116], [4.314, 7.02, 0.695]], "Te": [[10.031, 12.302, 9.824], [2.571, 2.524, 8.909], [9.587, 8.124, 7.182], [7.338, 10.25, 4.488], [10.15, 13.174, 7.258], [4.217, 4.569, 8.002], [12.437, 4.605, 9.803], [3.17, 1.358, 5.803], [3.008, 9.58, 12.483], [11.501, 7.711, 1.12], [0.165, 1.289, 11.749], [8.344, 7.67, 1.127], [11.922, 4.74, 2.098], [12.577, 0.462, 9.585], [2.608, 3.93, 13.268], [11.828, 8.63, 8.712], [3.666, 12.878, 10.773], [9.975, 2.797, 7.671], [5.453, 13.758, 8.802], [5.444, 10.424, 11.392], [12.964, 11.065, 12.143], [0.53, 13.015, 8.007], [5.548, 10.809, 1.707], [10.677, 6.157, 5.484], [1.539, 11.209, 9.913], [0.485, 7.141, 12.063], [8.773, 10.599, 13.244], [6.682, 4.671, 5.925], [0.407, 7.984, 0.823], [7.401, 2.225, 7.037], [0.025, 8.148, 4.654], [8.049, 5.869, 12.898], [1.701, 4.565, 10.652]]}}, "run_times": ["a learned potential's quench at 0.5 K/ps in LAMMPS, 4 melts to a run, 4 runs (400 atoms): 4,528 to 5,902 s each on 4 vCPUs (AMD EPYC).", "a learned potential's quench of 6 small cells in LAMMPS (82 atoms): 258 s on 4 vCPUs (AMD EPYC).", "r²SCAN-D3 relaxation, 6 runs (78 to 82 atoms): 251 to 1,089 s each on 16 vCPUs (AMD EPYC, Intel Xeon).", "r²SCAN-D3 single point, 6 runs (78 to 82 atoms): 11 to 22 s each on 16 vCPUs (AMD EPYC, Intel Xeon).", "HSE06 single point, 6 runs (78 to 82 atoms): 34 to 69 s each on 16 vCPUs (AMD EPYC, Intel Xeon)."]}